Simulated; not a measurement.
{"formula": "TlCoPaSe3", "space_group": "Cmcm", "property": "band gap", "method": {"name": "HSE06, without phonons or spin–orbit coupling", "program": "dft", "known_error": "We have no test on such magnets, and in our tests on four magnetic dioxides of actinides HSE06 missed the measured gap by 0.3 eV on average."}, "notes": ["Spin–orbit coupling, which is left out, may narrow this gap.", "In our tests on 202 insulators with thallium, it took 0.15 eV off the gap in the median, and up to 1.0.", "HSE06 can open a false gap in a magnetic chalcogenide, pnictide or intermetallic compound of V, Cr, Fe, Co or Ni that is really a metal, or make a real gap far too wide: in one of our tests three times the measured one.", "HSE06 with spin–orbit coupling isn't set up here for magnets.", "Coordinates of k are in the reciprocal axes of the conventional cell.", "The remaining notes are on the crystal's structure and ground state.", "Few compounds of Pa have been made, so a missing competing phase is likelier than usual.", "A partly filled 5f shell has several states in r²SCAN, and a calculation can end in one that is up to 0.1 eV per atom above the lowest, with another gap and another ranking of the magnetic orders.", "r²SCAN puts the filled 5f levels of protactinium too high and the empty ones too low, which can close a gap, and then makes its magnetic order unreliable.", "r²SCAN+rVV10 can give a metal moments that are too large, or that the real one lacks, and can choose the wrong order.", "r²SCAN puts the magnetic metals Cr, Fe and Co too low in energy beside many of their compounds, so this crystal's energy above the hull may be too high."], "caution": "Some of these results are doubtful; see the notes after them.", "values": {"band_gap_eV": 1.25, "gap_type": "direct", "valence_top_at": "zone-boundary point k = (0, 1, 0)", "conduction_bottom_at": "zone-boundary point k = (0, 1, 0)", "least_direct_gap_eV": 1.25, "band_gap_with_spin_orbit_eV": null}, "structure": {"cell": {"a": 3.89, "b": 15.019, "c": 10.346}, "sites": [["Tl", "4c", 0, 0.2509, 0.25], ["Co", "4c", 0, 0.5328, 0.25], ["Pa", "4a", 0, 0, 0], ["Se", "4c", 0, 0.9303, 0.25], ["Se", "8f", 0, 0.3688, 0.565]], "relaxed_in": "r²SCAN+rVV10", "starting_structure": "a calculated one from the Alexandria database"}, "ground_state": {"method": "r²SCAN+rVV10", "program": "dft", "energy_above_hull_meV_per_atom": 31, "band_gap_eV": 0.0, "band_gap_with_spin_orbit_eV": 0.0, "magnetic_order": "ferrimagnetic", "kind_of_order_is_decided_in_this_method": false}, "notes_on_the_results": {"notes": ["Both edges belong to the minority spin.", "HSE06's state is the lower of two that were found with the d or f orbitals filled differently, by 10 meV per atom.", "The structure was relaxed as a metal's, since r²SCAN+rVV10 leaves it no gap.", "The remaining notes are on the crystal's structure and ground state.", "The ground state's moments on protactinium are the spins alone, without the orbital moments that spin–orbit coupling brings. The real moments on protactinium, and their order, may be quite different, or they may vanish.", "The magnetic order is undecided, since the lowest states are too close to rank with confidence.", "The ground state's bands, in r²SCAN+rVV10, touch or overlap only slightly, and that functional can close a real gap."]}, "run_times": {"this_property": ["HSE06 single point with band energies (12 atoms, 81 k-points, bands at 9 k-points, spin-polarised): 45 min on 16 vCPUs (Intel Xeon).", "HSE06 single point with band energies (12 atoms, 81 k-points, bands at 9 k-points, spin-polarised): 14 min on 32 vCPUs (Intel Xeon).", "PBEsol+U single point, 2 runs (12 atoms, 10 k-points, spin-polarised): 17 s to 2.8 min each on 4 vCPUs (Intel Xeon).", "PBEsol+U search for the lowest filling of the orbitals (12 atoms, 10 k-points, spin-polarised, light settings): 46 s on 4 vCPUs (Intel Xeon).", "Together these used 20 vCPU-hours."]}}